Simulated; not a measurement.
{"film": "amorphous In–Ga oxide (In:Ga = 2:1)", "defect": "a proton", "series": "Protons in whole cells of amorphous In–Ga–Zn oxides, from film to film", "method": "Plane-wave PAW DFT in our DFT code, at the one k-point (¼, ¼, ¼) and at the film's own fixed lattice. r²SCAN found the structures, with the middle of a smooth cutoff at 330 eV in the searches and then at 540 eV. HSE06, DD-PBE0 and HISS are single points at those structures, at 510 eV. DD-PBE0 has 1/ε∞ = 0.259 of exact exchange, by the film's calculated ε∞, and HISS is a double range-separated hybrid. An even number of electrons was relaxed without spin, and then tested for a lower magnetic state in r²SCAN, but not in the hybrids. \"HSE06, relaxed\" has each structure converged again in HSE06. The search alone was at the k-point (½, ½, ½). A site is named by the metals about its O in the perfect film. The proton was relaxed from three starts on every O, and from more on the lower ones, with no anneal of the film. The hydride was relaxed in holes throughout the cell, and again about the lowest. A minimum or a hop wasn't kept if its atoms that move over 0.5 Å are 20 or more, and form a chain across the cell, and so join their own images. A glass can relax for good when it's disturbed. So at low or limiting minima the defect was undone and the film relaxed, and any gain of over 0.05 eV was added back there, and at each minimum that is nearer to that film than to the first. That test can miss a gain, so a low site may still owe some of its depth to one. It can also find a gain that a form hadn't taken, which puts that form too high. At −1, H was also searched throughout the cell as a hydroxyl beside two electrons that metals trap, mostly by drawing two metals together as the O between them made way. That search was at (¼, ¼, ¼), and passed over any form whose undoing left the glass itself lower. Each such form has its own correction for images. It had no hops, so how fast it arises is unknown. Hops between those minima were then tried in rounds, the likeliest to carry the flow first, by nudged elastic bands or from guessed saddles, and each saddle was converged and relaxed down both sides. It gets the lesser of their gains, and lies no lower than either. A converged elastic band also joins its own ends, at its top, and a low one that failed to was run longer, with twice the images. A band can step over a narrow saddle or a gain, or pass through a minimum or a hop that spans the cell, and so may join its ends too low. The search paired only minima whose O lie within 3.5 Å in the perfect film, and tried at most two hops between two O. But the film can shift two O together, so a last stage also allowed pairs whose O lie further apart, and any hop that was guessed to be low. It tried those that were likely to lower the way across, in up to six rounds. The long-range barrier is the top of the lowest way that was found from a site to its own periodic image, over the cell's lowest site, without the zero-point energy. The diffusivity D is that of one defect in equilibrium on the whole periodic network, as the mean of three axes. The search aims at the lowest way in any direction, so D is often that of one channel, which repeats from cell to cell. Rates are from harmonic transition-state theory with quantum modes and no thermal expansion, times Skodje and Truhlar's tunnelling factor for a parabolic barrier. A prefactor is one saddle's rate divided by exp(−barrier/kT), so it includes the zero-point energy, which the barrier leaves out. Every method's rate has r²SCAN's prefactor, in which any other mode within 15 cm⁻¹ of zero counts as 15. The modes are the whole cell's, at the search's settings. A site's share of the time includes its vibrations' free energy, and a rate from the lowest site counts only for that site's share. Only the sites and saddles that matter most were converged at 540 eV, and have their own hybrids and modes. The rest keep the search's energies, moved as those moved on average, though a hybrid can reorder them by a few tenths of an eV. A linear fit of ours, of the hybrids' energies to interatomic distances, then picked any further minima of charge +1 that a hybrid might put under the lowest, and up to three of those were converged too. One was passed over if it lay in another relaxed film, or if its own or a neighbour's undoing showed a gain in r²SCAN, or by that fit one of over half its depth in a hybrid. No value is the fit's. It also picked saddles to converge, where their assumed heights made a hybrid's way across seem too low or too high. A step's free energy is never taken as lower than that of either end. Where unconverged minima more than halved D in that way, the weightiest were converged too. A missed hop would make D too low, and a missed deeper site too high. A real film also has rarer and deeper sites than one cell, and other defects that trap, so fewer defects should move more slowly there. A formation energy has the Fermi level at the same method's conduction edge, with the atoms at rest, counts O from ½O₂ and H from ½H₂, and has Kumagai and Oba's correction for a charge's images, as the mean over the cell's converged structures at that charge. The level is the Fermi level at which the lowest forms that were found at the two charges tie, wherever they lie in the cell. It's counted from that edge, so one in the gap is negative. D at the edge is for the Fermi level at the conduction edge, if the proton freely becomes the cell's lowest hydride or, where that was searched, its lowest hydroxyl beside two trapped electrons, which are assumed not to move. It counts H's own three modes in each. A hydride can in fact hop, which may raise it by several decades where the (+1/−1) level is in the gap, while a lower form at −1 would lower it. In, Ga and Zn count as bonded to O within 2.65, 2.35 and 2.5 Å, and to H within 2.45, 2.2 and 2.25. A bond to O is broken or made if it passes that by 0.15 Å on both sides.", "film's_making": "The film is modelled by 8 cubic, periodic and stoichiometric cells of 180 atoms, with no surface and no hydrogen of their own. A learned potential cooled each from a melt, at 10 K/ps from 1,900 to 700 K, at no pressure. r²SCAN relaxed the cells to zero pressure, though a cube keeps a shear stress of about 1 GPa, and aged them: it put a vacancy (neutral, and +2) or a proton at each O, or a hydride beside each metal atom, relaxed, undid that and relaxed again, and kept any form that was over 0.04 eV lower with no O–O or metal–metal bond. A wider search can still find lower ones. A sputtered or ALD film isn't made so, and its structure may differ.", "known_errors": "In six cells of different compositions, r²SCAN's search went on with more starts at every O and about 70% more hops, but within its limits on which minima it pairs. That moved the barrier by at most 0.04 eV (3%), and D at 300 °C by at most 0.4 of a decade. An anneal by a learned potential, of 32 ps at up to 900 K, then led to a deeper site in two, by 0.12 and 0.18 eV (9 and 15% of the barrier, and about a decade in D), or in all six, by up to 0.5, if changes that span the cell count. In 14 cells the lowest site and the two weightiest saddles were converged again in a cell eight times as large, in r²SCAN at the lower cutoff and with no new search. The heights of 27 saddles moved by 0.12 eV (root mean square; 9% of the mean barrier), and by up to 0.3, while 1 didn't converge. None of those cells was of lowered density. Some of a site's depth in a hybrid may be a gain of the film's that r²SCAN lacks. The remaining tests were of single hops in such films. At the full cutoff and with opposite finite differences, 12 hops' r²SCAN prefactors moved by 0.08 of a decade (root mean square; 20%), but the harmonic approximation itself wasn't tested. At the same structures, 31 r²SCAN barriers differed in VASP by 0.05 eV (root mean square; 6%). Against the RPA at the same structures, 36 barriers of defects with H were on average 12% lower in r²SCAN, and 7 to 8% in HSE06 and DD-PBE0, while HISS's scattered by 12%. For 24 of bare vacancies, the root mean square difference was 5% in HSE06 and DD-PBE0, 10% in r²SCAN and 14% in HISS.", "lab_check": "For H⁺ in crystalline In₂O₃, HSE06's diffusivity at 450 °C was 6 times the measured one, within our bar of 30 times, but its activation energy was 44% (0.21 eV) too high, which misses our bar of 25%. In amorphous InGaZnO₄, HSE06's diffusivity (a geometric mean of eight cells) was off from four measured ones by a factor of 12 (from the logarithms' root mean square), within the bar of 30, being about 12 times too low at 100 °C and 19 times too high at 400. Its activation energy was 54% (0.44 eV) over the slope through those four, which misses the bar of 25%, and the other methods' were 46 to 68% over. The search was widened after the first comparison, in which HSE06 had a factor of 14 and 61%. The four are from one study, by way of a later paper's figure, of films rich in H whose ratio we took to be 1:1:1, and don't lie on one line: deuterium's slope up to 200 °C is 0.89 eV, and H's from 300 °C is 1.29. In crystalline ZnO, where we set no bar as measured slopes disagree, HSE06's diffusivity at 300 °C was about 85 times two measured ones, which traps may lower. Models of films' anneals and transistors' drift that were built on like calculations have missed their tests against measurements.", "cell": {"name": "cell 1", "atoms": "In48 Ga24 O108", "side_Å": 13.25, "film's_density_g/cm³": 6.44, "defects_per_cm³": "4e+20"}, "search": "480 relaxations and 365 tried hops (5 of them in the last stage) gave 306 minima and 297 saddles that were kept. Of those, 4 sites and 11 tops were converged at 540 eV and kept, which in r²SCAN at 300 °C have 100% of the defect's time and 51% of the resistance. The main ones are given.", "lowest_sites": [{"site": "O 118 (InGa2)", "hydrogen": [{"nearest_O_Å": 0.973, "next_O_Å": 2.26, "between_those_O_Å": 2.96, "nearest_O's_metals": "Ga at 1.91 Å (5 O), In at 2.31 Å (6 O)", "Bader_charge_e": 0.6}], "film's_change": {"furthest_move": "Ga by 0.89 Å", "move_over_0.5_Å": "1 Ga", "bonds_broken": "1 Ga–O", "bonds_made": "1 Ga–O"}, "over_the_lowest_eV": {"r²SCAN": 0.0, "HSE06": 0.0, "DD-PBE0": 0.0, "HISS": 0.0, "HSE06, relaxed": 0.0}, "share_of_the_defect's_time_in_r²SCAN": {"100 °C": "100%", "400 °C": "97%"}}, {"site": "O 119 (In2Ga)", "hydrogen": [{"nearest_O_Å": 0.973, "next_O_Å": 2.28, "between_those_O_Å": 3.13, "nearest_O's_metals": "Ga at 1.87 Å (5 O), In at 2.15 Å (6 O)", "Bader_charge_e": 0.62}], "film's_change": {"furthest_move": "O by 0.54 Å", "move_over_0.5_Å": "1 O", "bonds_broken": "1 In–O"}, "over_the_lowest_eV": {"r²SCAN": 0.23, "HSE06": 0.17, "DD-PBE0": 0.17, "HISS": 0.12, "HSE06, relaxed": 0.18}, "share_of_the_defect's_time_in_r²SCAN": {"100 °C": "0%", "400 °C": "1%"}}], "lowest_way_across_in_r²SCAN": {"steps": 14, "sites": "O 163 (InGa2), O 125 (InGa2), O 169 (In2Ga), O 152 (In2Ga), O 159 (In2Ga), O 154 (InGa2), O 126 (In3), O 163 (InGa2)"}, "limiting_steps": [{"step": "the proton moves to another O", "top": "a saddle", "sites": ["In3", "In3"], "H_moves_Å": 2.03, "film's_change": {"furthest_move": "O by 0.48 Å"}, "hydrogen": [{"nearest_O_Å": 1.224, "next_O_Å": 1.24, "between_those_O_Å": 2.4, "nearest_O's_metals": "In at 2.06 Å (5 O), In at 2.14 Å (6 O), In at 2.16 Å (6 O)", "Bader_charge_e": 0.6}], "atoms_within_3.5_Å_of_the_moving_H_xyz": "H 0.00 0.00 0.00; O 1.14 -0.42 0.13; O -1.21 -0.13 -0.23; In -0.09 -2.01 -0.65; In -1.33 1.57 1.28; O -0.04 0.19 2.54; In 2.14 0.65 -1.43; O 0.54 2.10 -1.65; O 0.50 2.58 1.15; In 1.91 -0.76 2.02; O 1.25 -1.07 -2.37; O -0.99 -2.69 1.30; In -2.71 0.62 -1.60; O -2.64 2.26 -0.24; In -1.44 -1.36 2.87", "imaginary_wavenumber_cm⁻¹": 1100, "over_the_lowest_site_eV": {"r²SCAN": 1.44, "HSE06": 1.46, "DD-PBE0": 1.47, "HISS": 1.57, "HSE06, relaxed": 1.45}, "prefactor_from_r²SCAN's_lowest_site_THz": {"100 °C": 1600.0, "200 °C": 510.0, "300 °C": 270.0, "400 °C": 170.0}, "share_of_the_network's_resistance_in_r²SCAN": {"100 °C": "22%", "400 °C": "6%"}}, {"step": "the proton moves to another O", "top": "a saddle", "sites": ["InGa2", "In2Ga"], "H_moves_Å": 2.4, "film's_change": {"furthest_move": "Ga by 0.91 Å", "move_over_0.5_Å": "1 Ga and 2 O", "bonds_broken": "2 Ga–O", "bonds_made": "1 Ga–O"}, "hydrogen": [{"nearest_O_Å": 1.2, "next_O_Å": 1.25, "between_those_O_Å": 2.32, "nearest_O's_metals": "In at 2.06 Å (5 O), Ga at 2.06 Å (4 O), In at 2.14 Å (6 O)", "Bader_charge_e": 0.6}], "atoms_within_3.5_Å_of_the_moving_H_xyz": "H 0.00 0.00 0.00; O -0.48 -0.28 1.06; O 0.26 0.95 -0.76; Ga -0.87 1.68 0.52; Ga 2.10 0.93 -0.56; In -1.54 -2.11 0.75; In 0.99 -0.46 2.49; O 2.60 -0.15 0.90; O -1.98 -1.53 -1.26; O -2.64 1.65 0.18; O 0.26 -3.25 0.62; O -0.54 2.61 2.01; Ga -1.82 -0.52 -2.76; O 0.83 -2.20 -2.44; O 2.82 0.19 -2.03", "imaginary_wavenumber_cm⁻¹": 945, "over_the_lowest_site_eV": {"r²SCAN": 1.37, "HSE06": 1.35, "DD-PBE0": 1.37, "HISS": 1.47, "HSE06, relaxed": 1.34}, "prefactor_from_r²SCAN's_lowest_site_THz": {"100 °C": 270.0, "200 °C": 110.0, "300 °C": 61.0, "400 °C": 42.0}, "share_of_the_network's_resistance_in_r²SCAN": {"100 °C": "20%", "400 °C": "11%"}}, {"step": "the proton turns on its O", "top": "a saddle", "sites": ["In2Ga"], "H_moves_Å": 1.79, "film's_change": {"furthest_move": "O by 0.68 Å", "move_over_0.5_Å": "1 O", "bonds_broken": "2 Ga–O"}, "hydrogen": [{"nearest_O_Å": 0.96, "next_O_Å": 2.18, "between_those_O_Å": 2.97, "nearest_O's_metals": "In at 2.03 Å (5 O), In at 2.11 Å (6 O), In at 2.60 Å (6 O)", "Bader_charge_e": 0.59}], "atoms_within_3.5_Å_of_the_moving_H_xyz": "H 0.00 0.00 0.00; O 0.15 -0.88 0.36; O 0.30 2.08 0.58; Ga 0.06 1.83 -1.24; O 0.98 0.48 -1.99; O -1.73 1.27 -1.16; In 1.97 -0.94 1.26; O -2.00 0.23 1.75; In -0.64 -2.57 -0.62; Ga -2.81 0.22 0.07; O -2.57 -1.67 -0.27; In -1.12 -1.42 2.57; In -1.38 2.25 2.00; Ga 2.77 0.40 -1.84; O 0.90 -1.06 3.13; O -1.10 -2.01 -2.61; O 2.75 0.82 2.00", "imaginary_wavenumber_cm⁻¹": 372, "over_the_lowest_site_eV": {"r²SCAN": 1.29, "HSE06": 1.24, "DD-PBE0": 1.24, "HISS": 1.24, "HSE06, relaxed": 1.24}, "prefactor_from_r²SCAN's_lowest_site_THz": {"100 °C": 25.0, "200 °C": 25.0, "300 °C": 24.0, "400 °C": 24.0}, "share_of_the_network's_resistance_in_r²SCAN": {"100 °C": "16%", "400 °C": "5%"}}, {"step": "the proton moves to another O", "top": "a saddle", "sites": ["In3", "InGa2"], "H_moves_Å": 2.28, "film's_change": {"furthest_move": "O by 0.86 Å", "move_over_0.5_Å": "1 O and 1 In", "bonds_made": "2 In–O"}, "hydrogen": [{"nearest_O_Å": 1.204, "next_O_Å": 1.22, "between_those_O_Å": 2.39, "nearest_O's_metals": "In at 2.00 Å (5 O), In at 2.06 Å (6 O)", "Bader_charge_e": 0.62}], "atoms_within_3.5_Å_of_the_moving_H_xyz": "H 0.00 0.00 0.00; O 1.17 -0.19 0.23; O -1.20 -0.19 -0.09; Ga -0.89 -1.71 -1.06; In 0.82 0.04 2.19; O 0.52 -1.41 -2.20; In 2.27 -0.41 -1.49; Ga -2.63 1.04 -0.04; O -1.56 2.53 0.18; O -0.49 -2.99 0.18; O 1.50 2.65 -0.21; O -0.42 1.34 3.07; O -0.02 -1.87 2.89; O -1.99 0.98 -2.63", "imaginary_wavenumber_cm⁻¹": 688, "over_the_lowest_site_eV": {"r²SCAN": 1.41, "HSE06": 1.25, "DD-PBE0": 1.25, "HISS": 1.23, "HSE06, relaxed": 1.25}, "prefactor_from_r²SCAN's_lowest_site_THz": {"100 °C": 44.0, "200 °C": 23.0, "300 °C": 15.0, "400 °C": 11.0}, "share_of_the_network's_resistance_in_r²SCAN": {"100 °C": "6%", "400 °C": "8%"}, "sets_the_barrier_in": ["r²SCAN"]}, {"step": "the proton turns on its O", "top": "a saddle", "sites": ["In2Ga"], "H_moves_Å": 2.17, "film's_change": {"furthest_move": "O by 0.26 Å"}, "hydrogen": [{"nearest_O_Å": 0.957, "next_O_Å": 2.51, "between_those_O_Å": 3.15, "nearest_O's_metals": "Ga at 1.87 Å (4 O), In at 2.14 Å (6 O)", "Bader_charge_e": 0.53}], "atoms_within_3.5_Å_of_the_moving_H_xyz": "H 0.00 0.00 0.00; O 0.73 -0.17 -0.60; In -1.69 0.10 1.57; Ga 0.12 -1.33 -1.93; O 0.16 -0.18 2.50; In 2.42 0.68 0.39; O -1.69 -1.87 0.84; O -1.66 -1.01 -1.99; O -1.85 2.02 -0.57; O 1.66 2.49 -0.25; O -0.97 2.23 2.04; O 0.50 -2.93 -1.14; O 2.83 -1.34 1.11; In -0.40 3.41 0.35; Ga -2.77 -1.95 -0.70", "imaginary_wavenumber_cm⁻¹": 616, "over_the_lowest_site_eV": {"r²SCAN": 1.39, "HSE06": 1.33, "DD-PBE0": 1.33, "HISS": 1.29, "HSE06, relaxed": 1.33}, "prefactor_from_r²SCAN's_lowest_site_THz": {"100 °C": 10.0, "200 °C": 10.0, "300 °C": 10.0, "400 °C": 10.0}, "share_of_the_network's_resistance_in_r²SCAN": {"100 °C": "2%", "400 °C": "6%"}, "sets_the_barrier_in": ["HSE06", "DD-PBE0", "HISS", "HSE06, relaxed"]}], "long-range_barrier_eV": {"r²SCAN": 1.41, "HSE06": 1.33, "DD-PBE0": 1.33, "HISS": 1.29, "HSE06, relaxed": 1.33}, "its_range_across_methods": {"eV": 0.11, "percent_of_their_mean": 9}, "that_barrier_plus_the_lowest_site's_formation_energy_eV": {"r²SCAN": -0.12, "HSE06": 0.0, "DD-PBE0": 0.33, "HISS": 0.35, "HSE06, relaxed": 0.06}, "level_(+1/−1)_between_the_lowest_forms,_with_H⁻_alone_at_−1,_from_the_conduction_edge_eV": {"r²SCAN": 1.38, "HSE06": 1.22, "DD-PBE0": 0.88, "HISS": 0.82, "HSE06, relaxed": 1.18}, "that_level_with_the_lower_of_H⁻_and_a_hydroxyl_beside_two_trapped_electrons_eV": {"r²SCAN": 0.96, "HSE06": 0.78, "DD-PBE0": 0.45, "HISS": 0.44, "HSE06, relaxed": 0.74}, "methods_agree_on_that_one's_sign": true, "diffusivity": {"100 °C": {"log10_of_D_in_cm²/s": {"r²SCAN": -18.9, "HSE06": -18.2, "DD-PBE0": -18.4, "HISS": -18.5, "HSE06, relaxed": -18.1}, "range_in_decades": 0.8, "log10_of_D_at_the_edge": "the same", "proton's_over_deuteron's_in_r²SCAN": 3.7}, "200 °C": {"log10_of_D_in_cm²/s": {"r²SCAN": -15.3, "HSE06": -14.7, "DD-PBE0": -14.8, "HISS": -14.9, "HSE06, relaxed": -14.6}, "range_in_decades": 0.6, "log10_of_D_at_the_edge": "the same", "proton's_over_deuteron's_in_r²SCAN": 2.5}, "300 °C": {"log10_of_D_in_cm²/s": {"r²SCAN": -12.9, "HSE06": -12.4, "DD-PBE0": -12.5, "HISS": -12.5, "HSE06, relaxed": -12.4}, "range_in_decades": 0.5, "log10_of_D_at_the_edge": "the same", "proton's_over_deuteron's_in_r²SCAN": 2.1}, "400 °C": {"log10_of_D_in_cm²/s": {"r²SCAN": -11.2, "HSE06": -10.8, "DD-PBE0": -10.8, "HISS": -10.9, "HSE06, relaxed": -10.7}, "range_in_decades": 0.5, "log10_of_D_at_the_edge": "the same", "proton's_over_deuteron's_in_r²SCAN": 1.8}}, "Arrhenius_fit_of_D": {"activation_energy_eV": {"r²SCAN": 1.28, "HSE06": 1.24, "DD-PBE0": 1.25, "HISS": 1.26, "HSE06, relaxed": 1.23}, "log10_of_D0_in_cm²/s": {"r²SCAN": -1.6, "HSE06": -1.6, "DD-PBE0": -1.5, "HISS": -1.5, "HSE06, relaxed": -1.5}}, "notes": ["The defect was undone at 41 minima of charge +1, and the film gained under 0.05 eV at each."], "run_times": ["rough r²SCAN relaxations of a search, in our DFT code, 2 runs (180 atoms): 30 to 37 s each on 8 vCPUs (AMD EPYC).", "rough r²SCAN searches for saddles, from guesses or nudged elastic bands, with their descents, in our DFT code, 120 runs (181 atoms): 26 to 194 s each on one H200.", "rough r²SCAN relaxations of a search, in our DFT code, 45 runs (180 atoms): 7 to 17 s each on one H200.", "rough r²SCAN searches for saddles, from guesses or nudged elastic bands, with their descents, in our DFT code, 5 runs (181 atoms): 142 to 481 s each on 8 vCPUs (AMD EPYC).", "r²SCAN relaxation and single point, in our DFT code, 4 runs (181 atoms): 12 to 18 s each on one H200.", "single points in HSE06, DD-PBE0, HISS, with the search for lower states, in our DFT code, 14 runs (181 atoms): 39 to 71 s each on one H200.", "HSE06 relaxation and single point, in our DFT code, 4 runs (181 atoms): 21 to 41 s each on one H200.", "the whole cell's rough r²SCAN force constants, by finite differences, in our DFT code, 14 runs (181 atoms): 136 to 176 s each on one H200.", "r²SCAN saddle search and single point, in our DFT code, 10 runs (181 atoms): 13 to 18 s each on one H200.", "HSE06 saddle search and single point, in our DFT code, 10 runs (181 atoms): 29 to 78 s each on one H200.", "the molecule H₂ in each method, in our DFT code (2 atoms): 61 s on one H200.", "r²SCAN saddle search and single point, in our DFT code (181 atoms): 252 s on 8 vCPUs (AMD EPYC).", "single points in HSE06, DD-PBE0, HISS, with the search for lower states, in our DFT code (181 atoms): 50 s on one H100.", "HSE06 saddle search and single point, in our DFT code (181 atoms): 73 s on one H100.", "the whole cell's rough r²SCAN force constants, by finite differences, in our DFT code (181 atoms): 176 s on one H100."]}